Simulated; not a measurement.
{"what": "the N 1s and Si 2p XPS lines at a defect", "defect": "interstitial H", "place": "0.3 Å into the amorphous Si₃N₄ from interface 1, Si(001) under Si₃N₄", "stack": "Si₃N₄ on Si(001)", "series": ["XPS lines: interstitial H in a stack of Si₃N₄ on Si(001), by its depth at interface 1, Si(001) under Si₃N₄"], "model": "The clean cell has 253 atoms and is 11.5 × 11.5 Å in the plane. It repeats 19 Å of Si and 10 Å of amorphous Si₃N₄, with no vacuum. In the plane the Si has r²SCAN's lattice constant (a = 5.444 Å). The film is one small network of about 2.9 g/cm³, which stands in for the glass. 12% of its atoms are H, which its band edges and permittivity leave out. The channel's atoms with one, two and three bonds to N number 1, 6 and 2 at interface 1, and 2, 5 and 3 at interface 2. The cell has one twofold N atom and one fourfold N atom. The cell is one of 48 networks that were annealed by switching bonds under a model of springs, with 18 H atoms on chosen sorts of site. The learned potential PET-MAD relaxed the lowest, and r²SCAN chose among eight for a low energy, a clean gap, a small field in the channel and a usual density. The cell was aged until 47 anneals and pushes with PET-MAD proposed nothing that r²SCAN put 0.01 eV lower. r²SCAN then relaxed its atoms and its period. A real interface has many local structures, and this is only one.", "method": "XPS binding energies by ΔSCF in VASP 6.6.1, with plane waves to 420 eV and PAW potentials, in the screened hybrid HSE06, the meta-GGA r²SCAN and the GGA PBEsol, each self-consistent. A binding energy is the total energy with one core electron taken from one atom, less the ground state's, with the atoms held. The valence electrons relax about the hole. The hole is spherical and has no spin, and the other core electrons are frozen, so there are no multiplets, spin–orbit splittings, satellites or widths. The structures were relaxed beforehand in our DFT code's HSE06. The runs have the one k-point (¼, ¼, ¼). The electron leaves the cell, and the hole's periodic images are removed by this study's own solution of Komsa and Pasquarello's model, with the layers' calculated optical permittivities. That leaves a lone hole at its nearest interface, with the thick layer on each side going on for ever, and with any layer of under 8.5 Å between them as it is. No layer has free carriers. The defect has the lowest form that a search found near its site, from starts that were built by rule or proposed by learned potentials. It's named as it was built, and its bonds show what it became. Only a few of the added and near atoms have a hole. Most near ones were picked for a bond to an added atom or for the largest change of their potential in our DFT code, so they aren't typical. Each charge has the spin that a search for lower electronic states found in our DFT code, and keeps it with the hole. Of the charges that stayed at the defect, those given are up to three that HSE06 has lowest as the Fermi level crosses the gap of Si, with the one at its top, and the neutral one of a bare O vacancy. None under −4 was tried, and those over +4 only for some impurities and added protons. The defect's own images are removed by that model too, with static permittivities, and its cell is lined up with the clean stack at the far atoms. The PAW files are H, N and Si_GW. VASP's warning from BRMIX comes once, as a charged cell's run starts from neutral atoms' densities, and is harmless there. Where mixing didn't settle, a run went on by direct minimisation, and any error from FEXCP is that first try's.", "known_errors": "Against measurements, this study's HSE06 values (r²SCAN's at metals) were off on average by 0.32 eV (28.4%) in 55 shifts of atoms at interfaces or defects (with the right sign in 50 of the 51 of 0.3 eV or more), 0.33 eV (12.1%) in 16 shifts between layers (with the right sign in 16 of the 16 of 0.3 eV or more) and 0.42 eV (42% of a typical shift of 1 eV) in 38 lines counted from another element's or from a metal's Fermi level. Our marks are 25% with nine right signs in ten for each of the first two groups, and 0.5 eV for the third. By those, the first misses. Without GeO₂'s values, whose miss led us to change Ge's PAW file, the first group was 0.29 eV (26.6%) off, and the first misses. 49 more measured values have no calculated one. A measured peak's assignment to a bonding is itself often inferred, and some were measured on another shell, as Ga's and Ge's 3d. Of the shifts in the first two groups, Si's 36 were 0.20 eV (10.8%) off. As a test of the frozen core, HSE06's shifts between gas molecules were set against all-electron ΔSCF in PySCF: N 1s was, on average over 5 shifts, 0.07 eV (2%) off; Si 2p was, on average over 5 shifts, 0.26 eV (12%) too large. In r²SCAN, a cell of twice the area moved six shifts in three clean stacks by up to 0.04 eV (4% of a shift of 1 eV), and a 4 × 4 mesh of k-points by up to 0.01. A shift between two layers includes this model's interface dipole. Its error can only be judged from the band offsets, which have the functional's own error too. In our DFT code's HSE06 its barrier for holes from Si into amorphous Si₃N₄, as a mean over its interfaces, is 0.43 eV (23%) under the median of 5 laboratories' measurements. Over this study's defects the size checks average 0.02, 0.03 and 0.07 eV at charges 0, ±1 and ±2 (about 9, 3 and 6% of the initial-state changes), though far-reaching forms have none. At ±3 and ±4, where few have one, the correction for the defect's images averages 0.4 eV (25%). No higher charge has one, so those are the least sure. ", "conventions": "A shift is positive where the binding energy is higher, and counts from a layer's mean line in the clean stack: N 1s from that of the amorphous Si₃N₄ and Si 2p from that of the Si. A mean line is that of the layer's regular inner atoms, with their mean initial state and the mean screening of up to three of them. A shift's initial-state part is that of the core's Kohn–Sham level in the ground state, and its final-state part is the rest, which comes from how the hole is screened. Each binding energy is calculated as a difference from the same line in a gas, and put on an absolute scale by the measured N 1s at 405.56 eV in NH₃ (as given in Huang, J. Chem. Theory Comput., 20, 7990, 2024) and Si 2p at 107.3 eV in SiH₄ (as given in Ozaki, arXiv:1607.05544, 2016). A shift uses no measured value. The valence edge of Si is its bulk's, at the layer's middle in the clean stack, in each functional's own bands, and a crystal's includes spin–orbit coupling. Its distance from this cell's last filled level is our DFT code's, with r²SCAN's for PBEsol. A measurement from the Fermi level is higher by that level's height over the edge. An IAO charge is an atom's charge in our DFT code's intrinsic atomic orbitals, in HSE06, without the hole. Atoms keep their numbers in the clean stack. A depth counts from the plane that divides two layers, which an interface's own atoms can lie on either side of. Both interfaces are Si(001) under Si₃N₄. Added atoms follow the last. A change is an atom's binding energy with the defect, less its own in the clean stack. Places in Å count from the defect's centre, with z across the layers. A size check is what a cell of twice the area, relaxed again, would add to a line's initial-state part, going by the potential at that atom in our DFT code's HSE06. The values don't include it.", "mean_lines_of_the_clean_stack": [{"line": "Si 2p", "layer": "Si", "inner_atoms": 81, "of_which_a_hole_counts_in_the_mean": 1, "shift_eV": "the zero", "Si 2p binding energy from the valence edge of Si, eV": {"HSE06": 99.15, "r²SCAN": 99.3, "PBEsol": 99.61}, "standard_deviation_of_their_initial_state_shifts_in_PBEsol_eV": 0.13, "slope_of_the_layer's_initial_state_shifts_along_z_in_PBEsol_eV_per_nm": 0.06, "part of the line that is screening by the other layers, in the continuum model, eV": 0.02}, {"line": "Si 2p", "layer": "amorphous Si₃N₄", "inner_atoms": 23, "of_which_a_hole_counts_in_the_mean": 3, "shift_eV": {"HSE06": 2.58, "r²SCAN": 2.67, "PBEsol": 2.37}, "Si 2p binding energy from the valence edge of Si, eV": {"HSE06": 101.73, "r²SCAN": 101.97, "PBEsol": 101.98}, "standard_deviation_of_their_initial_state_shifts_in_PBEsol_eV": 0.36, "slope_of_the_layer's_initial_state_shifts_along_z_in_PBEsol_eV_per_nm": -0.1, "part of the line that is screening by the other layers, in the continuum model, eV": -0.12}, {"line": "N 1s", "layer": "amorphous Si₃N₄", "inner_atoms": 18, "of_which_a_hole_counts_in_the_mean": 3, "shift_eV": "the zero", "N 1s binding energy from the valence edge of Si, eV": {"HSE06": 397.28, "r²SCAN": 397.53, "PBEsol": 397.8}, "standard_deviation_of_their_initial_state_shifts_in_PBEsol_eV": 0.38, "slope_of_the_layer's_initial_state_shifts_along_z_in_PBEsol_eV_per_nm": -0.1, "part of the line that is screening by the other layers, in the continuum model, eV": -0.11}], "the_same_atoms_in_the_clean_stack": [{"atom": "N224", "place": "2.1 Å into the amorphous Si₃N₄ from interface 1", "bonds_angstrom": {"Si163": 1.696, "Si191": 1.725, "Si192": 1.73}, "bond_angles_degrees": [91, 110, 140], "iao_charge": -1.14, "N 1s shift, eV": {"HSE06": -0.53, "r²SCAN": -0.53, "PBEsol": -0.51}, "parts_of_PBEsol's_shift_eV": {"initial_state": -0.55, "final_state": 0.04}}, {"atom": "Si181", "place": "1.6 Å into the amorphous Si₃N₄ from interface 1", "bonds_angstrom": {"N218": 1.704, "N230": 1.746, "N245": 1.766, "N211": 1.78}, "iao_charge": 1.44, "Si 2p shift, eV": {"HSE06": 2.41, "r²SCAN": 2.47, "PBEsol": 2.18}, "parts_of_PBEsol's_shift_eV": {"initial_state": 1.09, "final_state": 1.09}}, {"atom": "Si192", "place": "3.5 Å into the amorphous Si₃N₄ from interface 1", "bonds_angstrom": {"N224": 1.73, "N206": 1.74, "N200": 1.764, "N242": 1.776}, "iao_charge": 1.47, "Si 2p shift, eV": {"HSE06": 2.69, "r²SCAN": 2.78, "PBEsol": 2.47}, "parts_of_PBEsol's_shift_eV": {"initial_state": 1.21, "final_state": 1.26}}], "with_the_defect": [{"charge": "+1", "net_spin_moment_mu_B": 0, "Fermi levels at which our DFT code's HSE06 has it lowest of the charges that stayed at the defect, in eV over the valence edge of Si where that layer comes nearest, in a gap of 1.13 eV": [0.0, 1.03], "place": "1.5 Å into the amorphous Si₃N₄ from interface 1", "new_bonds_angstrom": {"N224–H254": 1.02}, "atoms_with_a_hole": [{"atom": "N224", "which": "bonded to the added H", "place": "2.0 Å into the amorphous Si₃N₄ from interface 1", "bonds_angstrom": {"H254": 1.021, "Si163": 1.787, "Si191": 1.812, "Si192": 1.875}, "iao_charge": -0.95, "N 1s shift, eV": {"HSE06": 2.33, "r²SCAN": 2.3, "PBEsol": 2.11}, "parts_of_PBEsol's_shift_eV": {"initial_state": 1.9, "final_state": 0.21}, "change_eV": {"HSE06": 2.86, "r²SCAN": 2.83, "PBEsol": 2.62}, "parts_of_PBEsol's_change_eV": {"initial_state": 2.44, "final_state": 0.18}, "size_check_eV": 0.01}, {"atom": "Si181", "which": "3.1 Å from the defect's centre", "place": "1.6 Å into the amorphous Si₃N₄ from interface 1", "bonds_angstrom": {"N218": 1.696, "N230": 1.746, "N211": 1.773, "N245": 1.778}, "iao_charge": 1.43, "Si 2p shift, eV": {"HSE06": 2.82, "r²SCAN": 2.86, "PBEsol": 2.53}, "parts_of_PBEsol's_shift_eV": {"initial_state": 1.45, "final_state": 1.08}, "change_eV": {"HSE06": 0.41, "r²SCAN": 0.39, "PBEsol": 0.35}, "parts_of_PBEsol's_change_eV": {"initial_state": 0.36, "final_state": -0.01}, "size_check_eV": -0.01}, {"atom": "Si192", "which": "2.3 Å from the defect's centre", "place": "3.6 Å into the amorphous Si₃N₄ from interface 1", "bonds_angstrom": {"N200": 1.717, "N206": 1.721, "N242": 1.753, "N224": 1.875}, "iao_charge": 1.48, "Si 2p shift, eV": {"HSE06": 3.77, "r²SCAN": 3.81, "PBEsol": 3.39}, "parts_of_PBEsol's_shift_eV": {"initial_state": 2.2, "final_state": 1.19}, "change_eV": {"HSE06": 1.08, "r²SCAN": 1.02, "PBEsol": 0.93}, "parts_of_PBEsol's_change_eV": {"initial_state": 0.99, "final_state": -0.06}, "size_check_eV": 0.01}], "near_atoms_angstrom": {"H254": [0.0, 0.0, 0.0], "N224": [0.83, 0.35, 0.48], "Si192": [0.72, -0.58, 2.1], "Si163": [1.2, 2.02, -0.02], "Si191": [2.26, -0.69, 0.05], "N206": [-0.99, -0.76, 2.2], "N248": [2.09, -0.79, -1.68], "N230": [-1.09, 2.02, 1.65], "N242": [1.8, -1.75, 1.36], "N245": [-0.18, 2.77, -0.72], "N219": [-2.51, -0.69, -1.65], "Si181": [-1.73, 2.57, 0.12], "Si177": [-1.68, 0.77, 2.69], "Si114": [2.0, 0.89, -2.53], "N222": [2.48, 2.01, -1.22], "N143": [1.58, 2.69, 1.51], "Si186": [-3.39, -0.97, -0.1]}, "PBEsol's initial-state changes of the near atoms' lines, with no hole, eV": {"N224 1s": 2.44, "Si192 2p": 0.99, "Si163 2p": 0.84, "Si191 2p": 0.9, "N206 1s": 0.64, "N248 1s": 0.51, "N230 1s": 0.41, "N242 1s": 0.77, "N245 1s": 0.5, "N219 1s": 0.36, "Si181 2p": 0.36, "Si177 2p": 0.43, "Si114 2p": 0.39, "N222 1s": 0.49, "N143 1s": 0.61, "Si186 2p": 0.29}}, {"charge": "−1", "net_spin_moment_mu_B": 0, "Fermi levels at which our DFT code's HSE06 has it lowest of the charges that stayed at the defect, in eV over the valence edge of Si where that layer comes nearest, in a gap of 1.13 eV": [1.04, 1.13], "place": "1.1 Å into the amorphous Si₃N₄ from interface 1", "new_bonds_angstrom": {"Si181–H254": 1.52}, "atoms_with_a_hole": [{"atom": "N224", "which": "2.6 Å from the defect's centre", "place": "2.1 Å into the amorphous Si₃N₄ from interface 1", "bonds_angstrom": {"Si163": 1.701, "Si191": 1.717, "Si192": 1.718}, "bond_angles_degrees": [92, 112, 142], "iao_charge": -1.13, "N 1s shift, eV": {"HSE06": -0.99, "r²SCAN": -0.97, "PBEsol": -0.9}, "parts_of_PBEsol's_shift_eV": {"initial_state": -0.94, "final_state": 0.04}, "change_eV": {"HSE06": -0.46, "r²SCAN": -0.45, "PBEsol": -0.39}, "parts_of_PBEsol's_change_eV": {"initial_state": -0.39, "final_state": 0.0}, "size_check_eV": 0.01}, {"atom": "Si181", "which": "bonded to the added H", "place": "1.5 Å into the amorphous Si₃N₄ from interface 1", "bonds_angstrom": {"H254": 1.517, "N245": 1.799, "N218": 1.811, "N230": 1.826, "N211": 1.92}, "iao_charge": 1.22, "Si 2p shift, eV": {"HSE06": 1.25, "r²SCAN": 1.34, "PBEsol": 1.11}, "parts_of_PBEsol's_shift_eV": {"initial_state": 0.15, "final_state": 0.96}, "change_eV": {"HSE06": -1.16, "r²SCAN": -1.13, "PBEsol": -1.07}, "parts_of_PBEsol's_change_eV": {"initial_state": -0.94, "final_state": -0.13}, "size_check_eV": -0.02}, {"atom": "Si192", "which": "3.5 Å from the defect's centre", "place": "3.5 Å into the amorphous Si₃N₄ from interface 1", "bonds_angstrom": {"N224": 1.718, "N206": 1.741, "N200": 1.77, "N242": 1.78}, "iao_charge": 1.47, "Si 2p shift, eV": {"HSE06": 2.32, "r²SCAN": 2.43, "PBEsol": 2.15}, "parts_of_PBEsol's_shift_eV": {"initial_state": 0.89, "final_state": 1.26}, "change_eV": {"HSE06": -0.37, "r²SCAN": -0.36, "PBEsol": -0.32}, "parts_of_PBEsol's_change_eV": {"initial_state": -0.31, "final_state": -0.01}, "size_check_eV": 0.0}], "near_atoms_angstrom": {"H254": [0.0, 0.0, 0.0], "Si181": [-0.26, 1.44, 0.39], "Si109": [-1.02, 0.12, -1.99], "N245": [1.29, 1.93, -0.38], "N211": [-1.6, 1.45, -0.98], "N219": [-1.28, -1.59, -1.33], "N230": [0.37, 1.21, 2.09], "N239": [-2.32, -0.24, 0.82], "N224": [2.36, -0.44, 0.96], "Si186": [-2.04, -1.83, 0.26], "Si163": [2.61, 1.15, 0.42], "N206": [0.38, -1.6, 2.58], "Si177": [-0.26, -0.05, 3.05], "Si174": [-3.03, 1.1, -0.07], "N218": [-1.0, 2.99, 0.97], "Si105": [1.17, 0.61, -3.16], "Si192": [2.1, -1.37, 2.38]}, "PBEsol's initial-state changes of the near atoms' lines, with no hole, eV": {"Si181 2p": -0.94, "Si109 2p": -0.35, "N245 1s": -0.8, "N211 1s": -0.93, "N219 1s": -0.44, "N230 1s": -0.86, "N239 1s": -0.29, "N224 1s": -0.39, "Si186 2p": -0.25, "Si163 2p": -0.48, "N206 1s": -0.28, "Si177 2p": -0.41, "Si174 2p": -0.61, "N218 1s": -0.55, "Si105 2p": -0.23, "Si192 2p": -0.31}}], "agreement_of_the_functionals_on_the_changes": {"margin": 0.1, "all methods": {"on_each_atom's_sign": {"agree": 6, "disagree": 0}, "on_each_pair's_order": {"agree": 14, "disagree": 0, "too_close_to_tell": 1}}, "r²SCAN against HSE06": {"on_each_atom's_sign": {"agree": 6, "disagree": 0}, "on_each_pair's_order": {"agree": 14, "disagree": 0, "too_close_to_tell": 1}, "mean_difference": -0.01, "mean_absolute_difference_as_percent_of_the_mean_size": 2.5, "mean_absolute_difference_in_changes_between_atoms_as_percent_of_their_mean_size": 2.4}, "PBEsol against HSE06": {"on_each_atom's_sign": {"agree": 6, "disagree": 0}, "on_each_pair's_order": {"agree": 14, "disagree": 0, "too_close_to_tell": 1}, "mean_difference": -0.04, "mean_absolute_difference_as_percent_of_the_mean_size": 10.4, "mean_absolute_difference_in_changes_between_atoms_as_percent_of_their_mean_size": 9.5}}, "median minutes for one hole on 32 CPUs, with each functional starting from the last one's orbitals": {"PBEsol": 2.8, "r²SCAN": 3.9, "HSE06": 14.5}, "run_times": ["single points of the ground state in VASP, in PBEsol, then r²SCAN, then HSE06, 3 runs (253 to 254 atoms): 1,271 to 1,403 s each on 32 vCPUs (AMD EPYC).", "single points with a core hole in VASP, in PBEsol, then r²SCAN, then HSE06, 16 runs (253 to 254 atoms): 732 to 2,229 s each on 32 vCPUs (AMD EPYC, Intel Xeon)."]}